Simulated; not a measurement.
{"formula": "U2N2Po", "space_group": "I4/mmm", "property": "relaxed structure and formation energy", "method": {"name": "r²SCAN", "program": "dft", "known_error": "On compounds of Pa to Cm in our tests, with or without rVV10, it missed over 50 measured formation enthalpies by 0.07 to 0.08 eV per atom and 147 volumes by 2.2% on average."}, "notes": ["DFT took every step of the relaxation. No distortion of lower symmetry was looked for, except any that an order of spins or orbitals brings, so the crystal may be unstable against one.", "The values with spin–orbit coupling rest on a further run, with no atom moved and the spins started along c. All the others leave it out. With Pa to Cm we haven't tested the coupling's effect on the formation energy against measurement, and it can differ much between functionals and between programs.", "The hull is built from a list of measured and predicted phases of these elements, in the same method. Most of those were relaxed by a learned potential and then loosely by DFT, which in a few left the potential's cell as it was.", "In our tests the cohesive energies of Th to Cm missed by up to 1 eV per atom.", "Without spin–orbit coupling, which lowers free atoms of Tl, Pb, Bi and Po, the cohesive energy is too high.", "The density takes Po's mass number as 209.", "The states at the Fermi level are averaged over about 0.1 eV.", "Nearly all the compounds of Po from which the hull is built are copies of like elements' compounds, so a missing competing phase is likelier than usual.", "A partly filled 5f shell has several states in r²SCAN, and a calculation can end in one that is up to 0.1 eV per atom above the lowest, with another gap and another ranking of the magnetic orders. In our tests, r²SCAN's volumes for metals with moments on uranium ran from 4% too small to 7% too large. In our tests against measurement, r²SCAN bound U₂N₃ too strongly, by 0.12 to 0.15 eV per atom, though it had UN's formation energy right.", "The moments on uranium are the spins alone, without the orbital moment, which opposes the spin and is usually as large or larger. The real moments on uranium, and their order, may be quite different, and in many such metals they vanish.", "DFT can miss strong correlation in the 5f bands of uranium, so the real states at the Fermi level may be quite different.", "r²SCAN can give a metal moments that are too large, or that the real one lacks, and can choose the wrong order."], "caution": "Some of these results are doubtful; see the notes after them.", "values": {"formation_energy_eV_per_atom": -1.565, "energy_above_hull_meV_per_atom": 0, "cohesive_energy_eV_per_atom": 6.1, "band_gap_eV": 0.0, "states_at_fermi_level_per_eV_per_atom": 0.68, "unenhanced_sommerfeld_coefficient_mJ_per_K2_per_mol_of_atoms": 1.61, "density_g_per_cm3": 11.72, "volume_Å3_per_atom": 20.21, "magnetic_order": "ferromagnetic", "kind_of_order_is_decided_in_this_method": true, "net_moment_μB_per_formula_unit": 4.0, "formation_energy_with_spin_orbit_eV_per_atom": -1.571, "band_gap_with_spin_orbit_eV": 0.0, "states_at_fermi_level_with_spin_orbit_per_eV_per_atom": 0.4, "dimensions_of_bonding": 3, "is_polar": false, "nearest_neighbours_Å": {"U–N": 2.27, "U–Po": 3.5}, "neighbours": {"U": "4 N at 2.27 Å, 4 Po at 3.50 Å and 4 U at 3.59 Å", "N": "4 U at 2.27 Å", "Po": "8 U at 3.50 Å"}, "shortest_distances_of_other_pairs_Å": {"Po–Po": 3.93}, "lowest_mixture_of_other_formulas": [{"formula": "UNPo", "space_group": "P4/nmm", "share_of_atoms": 0.6, "formation_energy_eV_per_atom": -1.328, "structure_is_by_analogy": true}, {"formula": "UN", "space_group": "R-3m", "share_of_atoms": 0.4, "formation_energy_eV_per_atom": -1.516, "structure_is_from": "the Materials Project"}], "energy_above_that_mixture_meV_per_atom": -162}, "structure": {"cell": {"a": 3.933, "c": 13.066}, "sites": [["U", "4e", 0, 0, 0.3369], ["N", "4d", 0, 0.5, 0.25], ["Po", "2a", 0, 0, 0]], "relaxed_in": "r²SCAN", "before_relaxation": {"source": "a calculated one, made by putting other elements into a structure from the Materials Project or the Crystallography Open Database, with its cell estimated from like compounds, by learned potentials and a fit to DFT's volumes", "space_group": "I4/mmm", "cell": {"a": 4.003, "c": 12.943}, "sites": [["U", "4e", 0, 0, 0.34], ["N", "4d", 0, 0.5, 0.25], ["Po", "2a", 0, 0, 0]]}}, "notes_on_the_results": {"notes": ["Through its 4 N, U shares edges with 4 U, and corners with 4 U (U–N–U 120°). That count leaves out Po.", "The formation energy is relative to α-U, N₂ molecules and simple cubic Po.", "Another structure of this formula, one built by analogy with a form of U₂N₂Se, in space group P-3m1, lies 88 meV per atom above the crystal.", "The relaxed crystal is itself among the listed phases, one built by analogy with a form of U₂N₂Te.", "Polonium and uranium have no stable isotopes, so this crystal is radioactive.", "Spin–orbit coupling's change in the states at the Fermi level is so large that it may come from a sharp peak in the density of states, and is then unreliable."]}, "run_times": {"relaxation_and_ground_state": ["r²SCAN single point, 12 runs: from 13 s (5 atoms, 400 k-points, light settings) to 2.7 min (5 atoms, 1,600 k-points, spin-polarised) on 4 vCPUs (Intel Xeon), summing to 12 min.", "r²SCAN single point, 6 runs (spin-polarised): from 34 s (10 atoms, 420 k-points) to 3.0 min (20 atoms, 400 k-points) on 16 vCPUs, summing to 7.2 min.", "r²SCAN relaxation (5 atoms, 400 k-points, spin-polarised, 9 steps): 4.5 min on 4 vCPUs (Intel Xeon).", "r²SCAN relaxation, 3 runs (spin-polarised): from 3.3 min (10 atoms, 200 k-points, 10 steps) to 7.6 min (20 atoms, 120 k-points, 9 steps) on 16 vCPUs (Intel Xeon), summing to 15 min.", "r²SCAN single point with band energies (5 atoms, 1,600 k-points, bands at 210 k-points, spin-polarised): 31 s on 16 vCPUs (Intel Xeon).", "r²SCAN single point with band energies (5 atoms, 1,600 k-points, bands at 10 k-points, spin-polarised): 2.4 min on 4 vCPUs (Intel Xeon).", "r²SCAN single point with density of states (5 atoms, 243 k-points, 1,944-point k-mesh for the density of states, spin-polarised): 60 s on 4 vCPUs (Intel Xeon).", "r²SCAN+SOC single point with density of states (5 atoms, 243 k-points, 1,944-point k-mesh for the density of states): 79 s on 16 vCPUs (Intel Xeon).", "Together these used 7.7 vCPU-hours."]}}